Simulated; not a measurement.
{"formula": "CsRb2SbI6", "space_group": "R3", "property": "Bader charges", "method": {"name": "r²SCAN+rVV10, with Bader's analysis of the density", "program": "our DFT code", "known_error": "In our tests on over 100 crystals, our DFT code's and VASP's mean charges of an element differed by 0.01 e in the median, and by about 0.3 e at most, in perchlorates, where our DFT code's match a calculation with all the electrons."}, "notes": ["A Bader charge is not an oxidation state: in a salt it's usually smaller, and in an alloy it also counts how the atoms share the space.", "Our own script averages the atoms' charges, and gives any maximum of the density on a bond between two like atoms of a non-metal or metalloid to those atoms.", "The values leave out spin–orbit coupling.", "The remaining notes are on the crystal's structure and ground state.", "The gap of a halide in r²SCAN+rVV10 is typically 25 to 35% too narrow, by our tests.", "With spin–orbit coupling a gap in r²SCAN+rVV10 is usually too narrow, so it needn't be nearer the real one than the gap without."], "structure": {"cell": {"a": 9.046, "c": 21.684}, "sites": [["Cs", "3a", 0, 0, 0], ["Rb", "3a", 0, 0, 0.2083], ["Rb", "3a", 0, 0, 0.7318], ["Sb", "3a", 0, 0, 0.5158], ["I", "9b", 0.0005, 0.7353, 0.6], ["I", "9b", 0.0727, 0.367, 0.1046]], "relaxed_in": "r²SCAN+rVV10", "starting_structure": "a calculated one from the Alexandria database"}, "values": {"mean_charges_e": {"Cs": 0.81, "Rb": 0.84, "Sb": 1.11, "I": -0.6}, "mean_basin_volumes_Å3": {"Cs": 40.1, "Rb": 30.7, "Sb": 23.3, "I": 57.0}}, "ground_state": {"method": "r²SCAN+rVV10", "program": "our DFT code", "energy_above_hull_meV_per_atom": 76, "magnetic_order": "none"}, "notes_on_the_results": {"notes": ["The basins leave out 9% of the cell, where the density is under 0.001 electrons per bohr³."]}, "run_times": {"this_property": ["Our DFT code, r²SCAN+rVV10 single point with Bader charges (10 atoms, 80 k-points): 50 s on 4 vCPUs (Intel Xeon)."]}}